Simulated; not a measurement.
{"formula": "SrCaMnGaO5", "space_group": "C2", "property": "Bader charges", "method": {"name": "r²SCAN+U (U = 1.7 eV on Mn), with Bader's analysis of the density", "program": "our DFT code", "known_error": "In our tests on over 100 crystals, our DFT code's and VASP's mean charges of an element differed by 0.01 e in the median, and by about 0.3 e at most, in perchlorates, where our DFT code's match a calculation with all the electrons."}, "notes": ["Sites are numbered by element in the order of the structure's list, and are given only where an element's atoms differ by 0.05 e or more.", "A Bader charge is not an oxidation state: in a salt it's usually smaller, and in an alloy it also counts how the atoms share the space.", "Our own script averages the atoms' charges, and gives any maximum of the density on a bond between two like atoms of a non-metal or metalloid to those atoms.", "The remaining notes are on the crystal's structure and ground state.", "In our tests on oxides, the gap in r²SCAN with a U missed measured ones by 0.5 eV on average, and was about as often too wide as too narrow.", "r²SCAN+U can choose the wrong magnetic order, or give one to a crystal that really has none."], "caution": "The crystal's structure or ground state is in some doubt; see the notes after the results.", "structure": {"cell": {"a": 16.668, "b": 5.318, "c": 5.486, "beta": 108.98}, "sites": [["Sr", "4c", 0.1153, 0, 0.0989], ["Ca", "4c", 0.1075, 0.5091, 0.6303], ["Mn", "2a", 0, 0.497, 0], ["Mn", "2b", 0, 0.9973, 0.5], ["Ga", "4c", 0.2498, 0.0369, 0.6825], ["O", "4c", 0.0076, 0.2517, 0.2631], ["O", "4c", 0.0076, 0.7443, 0.258], ["O", "4c", 0.1441, 0.9514, 0.6841], ["O", "4c", 0.1464, 0.4844, 0.076], ["O", "4c", 0.2398, 0.3871, 0.6173]], "relaxed_in": "r²SCAN+U (U = 1.7 eV on Mn)", "starting_structure": "a calculated one from the Materials Project"}, "values": {"mean_charges_e": {"Sr": 1.61, "Ca": 1.6, "Mn": 1.82, "Ga": 1.86, "O": -1.37}, "charges_of_unlike_sites_e": {"O1": -1.33, "O2": -1.32, "O3": -1.41, "O4": -1.41, "O5": -1.4}, "mean_basin_volumes_Å3": {"Sr": 15.8, "Ca": 11.7, "Mn": 7.9, "Ga": 9.4, "O": 14.1}}, "ground_state": {"method": "r²SCAN+U", "program": "our DFT code", "energy_above_hull_meV_per_atom": 0, "magnetic_order": "ferrimagnetic"}, "notes_on_the_results": {"notes": ["The remaining notes are on the crystal's structure and ground state.", "Its opposed Mn moments are equal, as in an antiferromagnet, and it counts as ferrimagnetic only because no symmetry relates their sites.", "Against the structure on which the magnetic orders were first compared, the lowest one's relaxation strains the crystal by up to 2.4% and shifts atoms by up to 0.05 Å."]}, "run_times": {"this_property": ["Our DFT code, r²SCAN+U single point with Bader charges (18 atoms, 400 k-points, spin-polarised): 93 s on 16 vCPUs (AMD EPYC)."]}}